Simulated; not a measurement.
{"formula": "C11H11CaNO7", "space_group": "P-1", "property": "spin–orbit splittings at the band edges", "method": {"name": "r²SCAN with spin–orbit coupling", "program": "dft", "known_error": "In our tests on 11 semiconductors with no atom heavier than tellurium, r²SCAN's split-off energies were typically 5% under the measured ones (in Carrier and Wei, arXiv:cond-mat/0403409), while its gaps are usually too narrow, and its spin splittings have had only one test against measurement (Sakano et al., arXiv:1205.3005)."}, "notes": ["The bands, and so the gap, were made self-consistent with spin–orbit coupling, with no atom moved.", "The crystal has an inversion, which with time reversal keeps every level twofold, so no band's spins are split.", "Coordinates of k are in the reciprocal axes of the conventional cell.", "The remaining notes are on the crystal's structure and ground state.", "The gap in r²SCAN+rVV10 is typically 20 to 30% too narrow, by our tests."], "caution": "The crystal's structure or ground state is in some doubt; see the notes after the results.", "values": {"r²SCAN_gap_without_the_coupling_eV": 2.27, "r²SCAN_gap_with_the_coupling_eV": 2.27, "valence_top_at": "near k = (0.38, 0.25, 0.29)", "conduction_bottom_at": "Γ", "valence_spin_splitting_meV": 0, "valence_spin_splitting_coefficient_α_eV_Å": 0, "conduction_spin_splitting_meV": 0, "conduction_spin_splitting_coefficient_α_eV_Å": 0}, "structure": {"cell": {"a": 8.203, "b": 8.704, "c": 9.657, "alpha": 65.47, "beta": 78.49, "gamma": 74.1}, "sites": [["Ca", "2i", 0.1707, 0.1378, 0.4666], ["C", "2i", 0.0413, 0.7126, 0.8484], ["C", "2i", 0.1754, 0.7391, 0.4435], ["C", "2i", 0.2628, 0.6198, 0.0159], ["C", "2i", 0.2526, 0.4487, 0.8692], ["C", "2i", 0.3316, 0.0206, 0.9735], ["C", "2i", 0.344, 0.618, 0.469], ["C", "2i", 0.366, 0.0299, 0.1045], ["C", "2i", 0.371, 0.4558, 0.4581], ["C", "2i", 0.4394, 0.9629, 0.7322], ["C", "2i", 0.4737, 0.6599, 0.5112], ["C", "2i", 0.4684, 0.9875, 0.8683], ["O", "2i", 0.0388, 0.2984, 0.2427], ["O", "2i", 0.0575, 0.6909, 0.4137], ["O", "2i", 0.1466, 0.8822, 0.4573], ["O", "2i", 0.1676, 0.0463, 0.9507], ["O", "2i", 0.2467, 0.4112, 0.4182], ["O", "2i", 0.2855, 0.0049, 0.6992], ["O", "2i", 0.4366, 0.0994, 0.3411], ["N", "2i", 0.1788, 0.5988, 0.908], ["H", "2i", -0.0004, 0.1812, 0.1106], ["H", "2i", 0.1453, 0.5113, 0.4095], ["H", "2i", 0.172, 0.0432, 0.8484], ["H", "2i", 0.1878, 0.7286, 0.045], ["H", "2i", 0.1686, 0.4372, 0.8016], ["H", "2i", 0.2749, 0.5022, 0.1196], ["H", "2i", 0.2619, 0.0553, 0.1859], ["H", "2i", 0.2696, 0.3342, 0.9745], ["H", "2i", 0.3897, 0.644, -0.0346], ["H", "2i", 0.3772, 0.46, 0.804], ["H", "2i", 0.4527, 0.7821, 0.5238]], "relaxed_in": "r²SCAN+rVV10", "starting_structure": "a measured one from the Crystallography Open Database"}, "ground_state": {"method": "r²SCAN+rVV10", "program": "dft", "energy_above_hull_meV_per_atom": 165, "magnetic_order": "none"}, "notes_on_the_results": {"notes": ["Without the coupling, neither edge is a threefold level that lies clear of the other bands, so no split-off energy is given.", "The remaining notes are on the crystal's structure and ground state.", "Its volume ends 8% smaller than in the measured structure from which it began."]}, "run_times": {"this_property": ["r²SCAN single point, 2 runs (62 atoms): 10 s (18 k-points) and 24 s (80 k-points) on 16 vCPUs (AMD EPYC).", "r²SCAN single point with band energies, 2 runs (62 atoms, 18 k-points): 16 s (bands at 30 k-points) and 33 s (bands at 97 k-points) on 16 vCPUs (AMD EPYC).", "r²SCAN+SOC single point with band energies (62 atoms, 18 k-points, with a search for the band edges over many further k-points): 35 s on 16 vCPUs (AMD EPYC).", "Together these used 31 vCPU-minutes."]}}